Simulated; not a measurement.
{"formula": "NaMnSn2Cl8", "space_group": "P2/m", "property": "plasma frequency and Fermi velocity", "method": {"name": "r²SCAN+U+rVV10 (U = 1.7 eV on Mn)", "program": "The DFT code and BoltzTraP2 26.3.1", "known_error": "In our tests on 28 metals, its plasma frequencies missed the measured ones by 13% in the median and were mostly too high, most of all in the magnets Fe and FeSn, at 1.7 and 2.6 times the measured."}, "notes": ["BoltzTraP2 interpolated the bands from 442 irreducible k-points. The sums over the Fermi surface are at 300 K, without spin–orbit coupling. The plasma frequency is Drude's, unscreened. All electrons are taken to have one mean free path λ, which isn't calculated. Correlations that make electrons heavier are left out.", "These figures depend on the U, and this method can leave a real Mott insulator metallic.", "These are the figures of the magnetic order that is given, and can change much with that order.", "The remaining notes are on the crystal's structure and ground state.", "r²SCAN+U+rVV10 can choose the wrong magnetic order, or give one to a crystal that really has none."], "caution": "The crystal's structure or ground state is in some doubt; see the notes after the results.", "values": {"plasma_frequency_eV": 1.41, "rms_fermi_velocity_1e5_m_per_s": 2.68, "resistivity_times_mean_free_path_1e-16_ohm_m2": 71.2, "lowest_plasma_frequency_eV": 0.23, "highest_plasma_frequency_eV": 2.2, "resistivity_times_mean_free_path_along_best_axis_1e-16_ohm_m2": 30.2, "resistivity_times_mean_free_path_along_worst_axis_1e-16_ohm_m2": null}, "structure": {"cell": {"a": 6.081, "b": 8.11, "c": 6.346, "beta": 91.65}, "sites": [["Na", "1a", 0, 0, 0], ["Mn", "1b", 0, 0.5, 0], ["Sn", "2l", 0.5, 0.254, 0.5], ["Cl", "2m", 0.2701, 0, 0.6564], ["Cl", "2n", 0.2409, 0.5, 0.6813], ["Cl", "4o", 0.2285, 0.2709, 0.1572]], "relaxed_in": "r²SCAN+U+rVV10 (U = 1.7 eV on Mn)", "starting_structure": "a calculated one from the Alexandria database"}, "ground_state": {"method": "r²SCAN+U+rVV10", "program": "dft", "energy_above_hull_meV_per_atom": 104, "magnetic_order": "antiferromagnetic", "kind_of_order_is_decided_in_this_method": false}, "notes_on_the_results": {"notes": ["The plasma frequency is 2.20 eV at 2° from [101], 1.02 at 5° from [10−1] and 0.23 along b, with a root mean square of 1.41. On their own k-mesh, these sums have 0.27 states per eV and atom at the Fermi level.", "The resistivity times λ is 30.2 × 10⁻¹⁶ Ω m² along [101], 120 at 3° from [10−1] and 1600 along b, with a harmonic mean of 71.2. A product of over 999 isn't given as a value, since it is only rough, and the k-mesh's noise can make it far too low.", "The remaining notes are on the crystal's structure and ground state.", "The crystal's relaxation began in space group P-1 with 12 atoms in the primitive cell, and ended within 0.03 Å of the higher symmetry of space group P2/m.", "The magnetic order is undecided, since the lowest states are too close to rank with confidence.", "The ground state's Fermi level lies about 0.4 eV below a gap of about 2.6 eV, with 2 holes between them for every 24 atoms.", "The crystal comes out as a metal with its U, which suits insulators: a U favours moments, and an order of charges or orbitals that would open a gap can be missed."]}, "run_times": {"this_property": ["r²SCAN+U+rVV10 single point with band energies, 6 runs (24 atoms, 144 k-points, spin-polarised): from 92 s (bands at 62 k-points) to 3.6 min (bands at 320 k-points) on 16 vCPUs (Intel Xeon), summing to 16 min.", "BoltzTraP2, band interpolation and Boltzmann transport, 3 runs (24 atoms, 8 bands): from 2 s (62 irreducible k-points) to 4 s (442 irreducible k-points) on 4 vCPUs (AMD EPYC), summing to 9 s.", "Together these used 4.2 vCPU-hours."]}}